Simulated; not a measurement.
{"formula": "Y3RhPd", "space_group": "P-1", "property": "plasma frequency and Fermi velocity", "method": {"name": "r²SCAN", "program": "The DFT code and BoltzTraP2 26.3.1", "known_error": "In our tests on 28 metals, its plasma frequencies missed the measured ones by 13% in the median and were mostly too high, most of all in the magnets Fe and FeSn, at 1.7 and 2.6 times the measured."}, "notes": ["BoltzTraP2 interpolated the bands from 1262 irreducible k-points. The sums over the Fermi surface are at 300 K, without spin–orbit coupling. The plasma frequency is Drude's, unscreened. All electrons are taken to have one mean free path λ, which isn't calculated. Correlations that make electrons heavier are left out."], "values": {"plasma_frequency_eV": 2.77, "rms_fermi_velocity_1e5_m_per_s": 3.16, "resistivity_times_mean_free_path_1e-16_ohm_m2": 21.6, "lowest_plasma_frequency_eV": 2.26, "highest_plasma_frequency_eV": 3.27, "resistivity_times_mean_free_path_along_best_axis_1e-16_ohm_m2": 16.4, "resistivity_times_mean_free_path_along_worst_axis_1e-16_ohm_m2": 30.2}, "structure": {"cell": {"a": 5.546, "b": 5.937, "c": 7.782, "alpha": 80.95, "beta": 77.74, "gamma": 75.31}, "sites": [["Y", "2i", 0.0566, 0.2032, 0.1096], ["Y", "2i", 0.213, 0.2007, 0.539], ["Y", "2i", 0.4301, 0.6324, 0.1906], ["Rh", "2i", 0.4287, 0.8969, 0.8454], ["Pd", "2i", 0.2795, 0.6883, 0.5641]], "relaxed_in": "r²SCAN", "starting_structure": "a calculated one from the Alexandria database"}, "ground_state": {"method": "r²SCAN", "program": "dft", "energy_above_hull_meV_per_atom": 45, "magnetic_order": "none"}, "notes_on_the_results": {"notes": ["The plasma frequency is 3.27 eV at 10° from the normal to the ac plane, 2.69 at 11° from the normal to the bc plane and 2.26 at 12° from c, with a root mean square of 2.77. On their own k-mesh, these sums have 0.71 states per eV and atom at the Fermi level.", "The resistivity times λ is 16.4 × 10⁻¹⁶ Ω m² at 9° from the normal to the ac plane, 22.1 at 10° from the normal to the bc plane and 30.2 at 11° from c, with a harmonic mean of 21.6."]}, "run_times": {"this_property": ["r²SCAN single point with band energies, 6 runs (10 atoms, 196 k-points): from 20 s (bands at 442 k-points) to 26 s (bands at 631 k-points) on 16 vCPUs (AMD EPYC), summing to 2.3 min.", "BoltzTraP2, band interpolation and Boltzmann transport, 3 runs (10 atoms, 7 bands): from 4 s (170 irreducible k-points) to 7 s (1,262 irreducible k-points) on 4 vCPUs (AMD EPYC), summing to 15 s.", "Together these used 37 vCPU-minutes."]}}